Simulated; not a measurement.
{"formula": "K3VO3S", "space_group": "P2_1/m", "property": "point defect", "of": {"defect": "Mo on V's site"}, "method": {"name": "HSE06 supercell at one k-point, with the atoms held where r²SCAN left them after a search in PBEsol, and corrected for its size", "program": "VASP 6.6.1, with our DFT code for the band gap and the permittivities, and pydefect 0.10.1 for the correction"}, "notes": ["Charges from +1 to −1 were calculated, in a supercell of 64 atoms whose images lie 11.3 Å apart. There, at one mean-value k-point, away from Γ, VASP relaxed ten defect structures with PBEsol, and then, with r²SCAN, the best at each charge that the defect held. A relaxation stops, often at its first step in the second functional, once it is predicted to gain under 4 meV more in the first or 8 meV in the second, and that gain is counted. One that runs out of steps may have up to 50 meV left. The size correction (after Kumagai and Oba) uses a static permittivity of 5.9 to 7.6 by axis.", "Only the nearest neighbours are listed, so longer bonds may be left out.", "In such a compound of V, HSE06's gap may be too wide as well as too narrow, and the levels' depths err with it.", "The remaining notes are on the crystal's structure and ground state.", "In a chromate or an alkali metal's vanadate, the gap in r²SCAN can be too wide, as four were by 15 to 23% in our tests."], "caution": "Some of these results are doubtful; see the notes after them.", "structure": {"cell": {"a": 6.595, "b": 5.872, "c": 8.77, "beta": 103.12}, "sites": [["K", "2e", 0.1865, 0.25, 0.0313], ["K", "2e", 0.2551, 0.25, 0.4996], ["K", "2e", 0.7194, 0.25, 0.223], ["V", "2e", 0.8019, 0.25, 0.709], ["O", "2e", 0.6891, 0.25, 0.5157], ["O", "4f", 0.0485, 0.5161, 0.2425], ["S", "2e", 0.5556, 0.25, 0.8475]], "relaxed_in": "r²SCAN", "starting_structure": "a calculated one from the Materials Project"}, "values": {"host_band_gap_eV": 4.34, "stable_charges": [1, 0], "further_charges_may_be_stable": true, "transition_levels": [{"charges": "+1/0", "above_valence_band_eV": 2.89, "below_conduction_band_eV": 1.44}]}, "ground_state": {"method": "r²SCAN", "program": "our DFT code", "energy_above_hull_meV_per_atom": 0, "magnetic_order": "none"}, "notes_on_the_results": {"notes": ["VASP then ran HSE06 on two of the defect's structures and on the perfect cell, with the atoms held. Those are the states that were stable in r²SCAN or might become so, with any other spin that lay lowest in PBEsol but that neither of the two could hold, and the hybrid hasn't tested any other charge. The valence-band top is the perfect cell's highest level, moved by r²SCAN's step from its k-point to the true top, and the gap of 4.3 eV is HSE06's by our DFT code.", "As the Fermi level rises through the gap, the defect's charge goes from +1 to 0. (+1/0) lies 2.89 eV above the valence-band top and 1.44 eV below the conduction-band bottom. No negative state was found to be stable in the gap.", "Counting from the valence-band top, the study from r²SCAN's energies, in the same gap, has (+1/0) at 2.94 eV.", "At a charge of +1, it has 3 O at 1.75 Å and 1 S at 2.23 Å, where V had 3 O at 1.69 Å and 1 S at 2.24 Å. At a charge of 0, with one unpaired electron and 82% of the atoms' spin on one Mo, it has 3 O at 1.79 to 1.83 Å and 1 S at 2.33 Å, where V had 3 O at 1.69 Å and 1 S at 2.24 Å.", "Where Mo has a partly filled d or f shell, its levels are less sure, since its structures and spins come from semilocal functionals, and a hybrid too can misplace such a shell. At a charge of −1 the extra electrons spread widely from each of the search's usual starting structures that settled in PBEsol, whose conduction band lies too low. A DX centre isn't ruled out."], "on_the_method": {"known_error": "Twenty donors' levels were 0.13 eV from measured ones on average, but the eight deeper than 0.1 eV were 0.3 off and the worst 1.2."}}, "run_times": {"this_property": ["Our DFT code, r²SCAN single point (16 atoms, 36 k-points): 10 s on 4 vCPUs (Intel Xeon).", "Our DFT code, HSE06 single point with band energies (16 atoms, 18 k-points, bands at 3 k-points): 74 s on 16 vCPUs (AMD EPYC).", "Our DFT code, r²SCAN single point with band energies (16 atoms, 75 k-points, bands at 4 k-points): 15 s on 4 vCPUs (Intel Xeon).", "Our DFT code, r²SCAN DFPT Γ-point phonons, permittivity and Born charges with their ground state (16 atoms, 36 k-points, further k-points of its own for the field's response): 24 s on 16 vCPUs (AMD EPYC).", "pydefect, finite-size charge corrections, 11 runs: 2 s each on 4 vCPUs, summing to 22 s.", "Its runs, timed or not, include those on the perfect crystal, and the semilocal search for the defect's structures."]}}